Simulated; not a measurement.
{"formula": "Rb2Sn3Cl8", "space_group": "C2/m", "property": "refractive index and optical absorption", "method": {"name": "r²SCAN+rVV10 by independent particles, moved to HSE06's gap, without excitons, local fields, phonons or spin–orbit coupling", "program": "dft", "known_error": "In our tests on 54 crystals with direct gaps over 1.2 eV, it missed the refractive index measured below the gap by 3% on average, while Abbe numbers were about a quarter too high, and absorption near the edge was often only half the measured."}, "notes": ["The onsets share the error of HSE06's gap. In our tests on 31 oxides and halides of Zn, Cd, Ga, In, Ge, Sn or Sb, HSE06's gap was nearly always narrower than the measured one, by 0.55 eV on average.", "Coordinates of k are in the reciprocal axes of the conventional cell.", "The remaining notes are on the crystal's structure and ground state.", "The gap of a halide in r²SCAN+rVV10 is typically 25 to 35% too narrow, by our tests."], "caution": "Some of these results are doubtful; see the notes after them.", "structure": {"cell": {"a": 15.581, "b": 7.58, "c": 7.582, "beta": 108.7}, "sites": [["Rb", "4i", 0.2663, 0, 0.8029], ["Sn", "2a", 0, 0, 0], ["Sn", "4h", 0, 0.2346, 0.5], ["Cl", "4i", 0.1331, 0, 0.3603], ["Cl", "4i", 0.399, 0, 0.551], ["Cl", "8j", 0.105, 0.2489, 0.8744]], "relaxed_in": "r²SCAN+rVV10", "starting_structure": "a calculated one from the Alexandria database"}, "values": {"refractive_index_at_long_wavelengths": 1.92, "electronic_permittivity": 3.67, "refractive_index_at_589_nm": 1.99, "refractive_index_at_589_nm_by_polarisation": {"nearly perpendicular to the bc plane": 1.97, "at 9° from c": 2.0, "along b": 2.01}, "birefringence_at_long_wavelengths": 0.032, "birefringence_at_589_nm": 0.041, "abbe_number": 16, "onset_of_direct_absorption_at_1_per_μm_eV": 3.77, "onset_above_band_gap_eV": 0.16, "onset_of_direct_absorption_at_10_per_μm_eV": 4.14, "direct_absorption_at_589_nm_per_μm": 0, "efficiency_of_an_ideal_solar_cell_0.5_μm_thick_by_direct_absorption_percent": 0.3}, "ground_state": {"method": "r²SCAN+rVV10", "program": "dft", "energy_above_hull_meV_per_atom": 82, "magnetic_order": "none"}, "notes_on_the_results": {"notes": ["Every transition is moved up by 0.57 eV, which makes the least direct gap 3.72 eV, as in HSE06. The band gap in HSE06 is 3.62 eV, and without phonons nothing is absorbed between the two.", "The transition across r²SCAN+rVV10's least direct gap, at the zone-boundary point k = (0.5, 0.5, −0.5), is weak: its Kane energy 2|p|²/m is 0.06 eV, as a mean over polarisations. The first transition at that point whose mean Kane energy is 1 eV or more lies 0.48 eV higher.", "Some polarisation reaches 1 per μm at 3.73 eV, and at 4.19 eV all of them do, a spread of 0.46 eV. The first polarisation lies nearly perpendicular to the bc plane and the last at 29° from c, 67° apart.", "Up to 11 eV, the mean ε₂, smoothed by 0.1 eV, has peaks of 3.4 at 4.3 eV, 6.4 at 5.8 eV, 5.5 at 6.8 eV and 3.8 at 7.7 eV.", "Spin–orbit coupling, which is left out, narrows the least direct gap by 0.05 eV, and may move the onsets by as much.", "The remaining notes are on the crystal's structure and ground state.", "The crystal's relaxation moved far from the starting structure."]}, "run_times": {"this_property": ["HSE06 single point with band energies (13 atoms, 16 k-points, bands at 7 k-points): 45 s on 16 vCPUs (Intel Xeon).", "r²SCAN+rVV10 single point with independent-particle optics (13 atoms, 48 k-points, 24-point k-mesh for the optics, 132 bands, k·p interpolation between the k-points): 2.2 min on 4 vCPUs (Intel Xeon).", "r²SCAN+rVV10 single point with independent-particle optics (13 atoms, 48 k-points, 1 k-point for the optics, 31 empty bands): 33 s on 4 vCPUs (AMD EPYC).", "Together these used 23 vCPU-minutes."]}}